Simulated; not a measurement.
{"formula": "MnSnI4", "space_group": "C2/m", "property": "band gap", "method": {"name": "HSE06, without phonons or spin–orbit coupling, but for the values that name the coupling", "program": "dft", "known_error": "We have no test on such magnets, and in our tests on 44 magnetic insulators of 3d metals HSE06 missed the measured gap by 0.7 eV on average."}, "notes": ["Whether the gap is direct is judged in the zone of the magnetic cell, which is twice as large as the crystal's primitive cell and folds its bands.", "Excitations within a partly filled d shell can absorb light far below this gap.", "That is with the moments along c, and is only an estimate, since a magnet's band edges may be other states in the two methods.", "The remaining notes are on the crystal's structure and ground state.", "r²SCAN+U+rVV10 can choose the wrong magnetic order, or give one to a crystal that really has none."], "structure": {"cell": {"a": 15.634, "b": 4.283, "c": 7.627, "beta": 117.96}, "sites": [["Mn", "2a", 0, 0, 0], ["Sn", "2d", 0, 0.5, 0.5], ["I", "4i", 0.1283, 0, 0.8179], ["I", "4i", 0.3772, 0, 0.7316]], "relaxed_in": "r²SCAN+U+rVV10 (U = 1.7 eV on Mn)", "starting_structure": "a calculated one, made by putting other elements into a structure from the Materials Project or the Crystallography Open Database and relaxing it with the learned potential PET-OMat"}, "values": {"band_gap_eV": 2.64, "gap_type": "direct", "least_direct_gap_eV": 2.64, "band_gap_with_spin_orbit_eV": 2.5, "sizes_of_the_largest_moments_within_atomic_spheres_μB": {"Mn": 4.64}}, "ground_state": {"method": "r²SCAN+U+rVV10", "program": "dft", "energy_above_hull_meV_per_atom": 16, "band_gap_eV": 2.28, "band_gap_with_spin_orbit_eV": 2.14, "magnetic_order": "antiferromagnetic"}, "notes_on_the_results": {"notes": ["The gap with spin–orbit coupling is HSE06's, less the 0.14 eV that the coupling takes from the gap in r²SCAN+U+rVV10 on this structure."]}, "run_times": {"this_property": ["HSE06 single point with band energies (12 atoms, 24 k-points, bands at 5 k-points, spin-polarised): 33 s on 16 vCPUs (Intel Xeon 6975P-C).", "PBEsol+U single point (12 atoms, 12 k-points, spin-polarised): 18 s on 4 vCPUs (Intel Xeon).", "HSE06 single point (12 atoms, 24 k-points, spin-polarised): 22 s on 16 vCPUs (AMD EPYC).", "Together these used 16 vCPU-minutes."]}}